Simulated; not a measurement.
{"formula": "MgPdPt6", "space_group": "P4/mmm", "property": "optical response and colour of a metal", "method": {"name": "r²SCAN", "program": "dft", "known_error": "In our tests on 21 metals, its reflectance near 633 nm missed the measured one by 4 percentage points in the median, but by 19 to 28 in copper, TiN and AuAl₂, and in an earlier test by 38 in VN."}, "notes": ["The spectrum is that of independent particles, without local fields or spin–orbit coupling. The free electrons' damping isn't calculated, but taken as 0.1 eV. The transitions between bands are smeared by 0.1 eV, and their lifetimes, which would smooth peaks and dips, are left out.", "A reflectance is a flat surface's at normal incidence, and the colour is that of its mirror reflection in daylight. They and ε are means over polarisations. The film is free-standing and has that mean ε, and the sunlight is AM1.5G. The sphere is far smaller than the wavelength, and a value for a range is a mean over photon energy.", "The lowest plasmon is taken as the first energy at which ε₁ rises through zero with an ε₂ under 2, or under 5 if that zero is sharp."], "values": {"unscreened_plasma_energy_of_free_electrons_eV": 5.31, "least_unscreened_plasma_energy_over_polarisations_eV": 4.87, "polarisation_of_plasmon_and_onset": "across c", "lowest_plasmon_eV": null, "interband_onset_eV": null, "reflectance_percent": {"450 nm": 65, "550 nm": 72, "633 nm": 74, "650 nm": 75}, "permittivity_at_633_nm": {"ε1": -19, "ε2": 22}, "interband_ε2": {"0.5 eV": 148, "0.75 eV": 88, "1 eV": 59, "1.25 eV": 40, "1.5 eV": 32, "2 eV": 21, "3 eV": 11, "5 eV": 4.4}, "plasmonic_quality_−ε1/ε2_at_633_nm": 0.85, "colour_CIELAB": {"L*": 88, "a*": -1, "b*": 5, "C*": 5}, "sunlight_absorbed_by_an_opaque_piece_percent": 25, "daylight_through_a_10_nm_film_percent": 19, "width_of_hyperbolic_range_eV": 0.0, "absorption_of_a_small_sphere_in_water_um2_per_um3": {"400 to 700 nm": 14, "700 to 1350 nm": 2.6}, "mean_interband_ε2_from_800_to_2500_nm": 66}, "structure": {"cell": {"a": 3.916, "c": 7.909}, "sites": [["Mg", "1a", 0, 0, 0], ["Pd", "1b", 0, 0, 0.5], ["Pt", "1c", 0.5, 0.5, 0], ["Pt", "1d", 0.5, 0.5, 0.5], ["Pt", "4i", 0, 0.5, 0.2476]], "relaxed_in": "r²SCAN", "starting_structure": "a calculated one from the Alexandria database"}, "ground_state": {"method": "r²SCAN", "program": "dft", "energy_above_hull_meV_per_atom": 13, "magnetic_order": "none"}, "notes_on_the_results": {"notes": ["The free electrons' plasma energy is 5.31 eV (5.5 across c and 4.9 along c). The plasmon is given for light polarised across c, where the crystal conducts best. That polarisation's ε₁ first rises through zero at 5.93 eV, but with an ε₂ of 3.9 that is too damped to count as a plasmon. With such a loss a zero counts only if its width is under a fifth of its energy, and this one's width is 3.53 eV. That polarisation has no plasmon up to 24 eV.", "For light polarised across c, the ε₂ of the transitions between bands is already over 1 at 0.3 eV, the lowest energy that is looked at, so no onset is given.", "At 633 nm, depending on the polarisation, it reflects 76% across c and 70% along c, a contrast of 6 points.", "The absorption of a small sphere of it in water has no strong, clear peak between 0.5 and 5 eV, but rises to 113 μm² per μm³ by 5 eV. The sphere's plasmon needs ε₁ near −3.5 and a small ε₂.", "From 5.93 eV to 6.49 eV, ε₁ is negative for one polarisation and positive for another, and that is the widest of several such stretches. But to count as hyperbolic it has to be larger in size than ε₂ in both, and no such range is 0.05 eV wide. Within that stretch it comes nearest at 6.15 eV, where ε is 0.22 + 4.2i across c and −0.22 + 4.1i along c.", "The remaining notes are on the crystal's structure and ground state.", "Another structure of this formula, one built by analogy with a form of LiPdPt₆, in space group Fm-3m, lies 11 meV per atom below the crystal."]}, "run_times": {"this_property": ["r²SCAN single point with independent-particle optics (8 atoms, 486 k-points, 144 bands, k·p interpolation between the k-points): 64 s on 4 vCPUs (Intel Xeon)."]}}